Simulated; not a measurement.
{"formula": "Ga4SnTe7", "space_group": "Pc", "property": "electric field gradients and quadrupole couplings", "method": {"name": "r²SCAN+rVV10", "program": "dft", "known_error": "In our tests on 74 crystals, 83 quadrupole couplings of various elements lay typically 10% from the measured ones, and within 25% four times in five, though small ones can be far off."}, "notes": ["The gradients are for atoms at rest. Vzz is the tensor's principal value of largest size. A coupling is the size of eQVzz/h, for the isotope's tabulated quadrupole moment Q (Stone, IAEA, INDC(NDS)-0833, 2021). A site's number counts its element's sites in the structure's order.", "Spin–orbit coupling is left out, which can move the gradients at and beside Sn and Te. In our tests it moved some heavy elements' by next to nothing, and Bi's in Bi₂Se₃ by over half.", "The remaining notes are on the crystal's structure and ground state.", "The gap in r²SCAN+rVV10 is typically 20 to 30% too narrow, by our tests.", "With spin–orbit coupling a gap in r²SCAN+rVV10 is usually too narrow, so it needn't be nearer the real one than the gap without."], "caution": "Some of these results are doubtful; see the notes after them.", "values": {"sites": {"Ga1": {"Vzz_1e21_V_per_m2": -1.69, "asymmetry": 0.97, "isotope": "69Ga", "quadrupole_coupling_size_MHz": 7.0, "highest_NQR_line_MHz": 4.01}, "Ga2": {"Vzz_1e21_V_per_m2": -4.36, "asymmetry": 0.54, "Vzz_axis": "at 22° to its shortest bond (to Te)", "isotope": "69Ga", "quadrupole_coupling_size_MHz": 18.0, "highest_NQR_line_MHz": 9.44}, "Ga3": {"Vzz_1e21_V_per_m2": -3.69, "asymmetry": 0.65, "Vzz_axis": "towards a neighbouring Te", "isotope": "69Ga", "quadrupole_coupling_size_MHz": 15.3, "highest_NQR_line_MHz": 8.15}, "Ga4": {"Vzz_1e21_V_per_m2": -1.74, "asymmetry": 0.86, "Vzz_axis": "towards a neighbouring Te", "isotope": "69Ga", "quadrupole_coupling_size_MHz": 7.2, "highest_NQR_line_MHz": 4.02}, "Sn": {"Vzz_1e21_V_per_m2": -10.6, "asymmetry": 0.59}, "Te1": {"Vzz_1e21_V_per_m2": -17.6, "asymmetry": 0.57}, "Te2": {"Vzz_1e21_V_per_m2": -21.9, "asymmetry": 0.17}, "Te3": {"Vzz_1e21_V_per_m2": -46.2, "asymmetry": 0.44}, "Te4": {"Vzz_1e21_V_per_m2": -25.7, "asymmetry": 0.12}, "Te5": {"Vzz_1e21_V_per_m2": -15.8, "asymmetry": 0.37}, "Te6": {"Vzz_1e21_V_per_m2": -24.8, "asymmetry": 0.97}, "Te7": {"Vzz_1e21_V_per_m2": -37.2, "asymmetry": 0.39}}}, "structure": {"cell": {"a": 8.204, "b": 7.231, "c": 14.153, "beta": 107.3}, "sites": [["Ga", "2a", 0, 0.0647, 0], ["Ga", "2a", 0.2492, 0.422, 0.5067], ["Ga", "2a", 0.3742, 0.2462, 0.2438], ["Ga", "2a", 0.5014, 0.0746, 0.0039], ["Sn", "2a", 0.8479, 0.3557, 0.1941], ["Te", "2a", 0.0914, 0.0521, 0.1946], ["Te", "2a", 0.2083, 0.2473, 0.921], ["Te", "2a", 0.378, 0.4116, 0.696], ["Te", "2a", 0.4908, 0.2687, 0.4407], ["Te", "2a", 0.6126, 0.0474, 0.1987], ["Te", "2a", 0.7274, 0.2736, 0.9544], ["Te", "2a", 0.9504, 0.2727, 0.4311]], "relaxed_in": "r²SCAN+rVV10", "starting_structure": "a guess, made by putting other elements into another crystal's structure, and relaxing or resizing it with learned potentials"}, "ground_state": {"method": "r²SCAN+rVV10", "program": "dft", "energy_above_hull_meV_per_atom": 14, "magnetic_order": "none"}, "notes_on_the_results": {"notes": ["By Löwdin's projections, Ga2's p orbital along the axis of Vzz holds 0.68 electrons, and the two across it 0.62 each on average; Ga3's p orbital along the axis of Vzz holds 0.67 electrons, and the two across it 0.62 each on average; Ga4's p orbital along the axis of Vzz holds 0.65 electrons, and the two across it 0.63 each on average. These counts move charge from anions to cations, so they compare only between sites with like neighbours, and to about 0.03 electron. In our tests an imbalance of under 0.2 electron followed the gradient poorly.", "Where the asymmetry is near 1, Vzz's sign and axis say little.", "The remaining notes are on the crystal's structure and ground state.", "The ground state's band edges weren't searched for again with spin–orbit coupling, so its gap with that may be too wide."]}, "run_times": {"this_property": ["r²SCAN+rVV10 single point with electric field gradients (24 atoms, 48 k-points): 41 s on 16 vCPUs (AMD EPYC).", "r²SCAN+rVV10 single point (24 atoms, 48 k-points): 58 s on 16 vCPUs (AMD EPYC).", "Together these used 26 vCPU-minutes."]}}